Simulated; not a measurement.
{"formula": "LiSrBi", "space_group": "Pnma", "property": "band gap", "method": {"name": "HSE06, without phonons or spin–orbit coupling, but for the values that name the coupling", "program": "dft", "known_error": "In our tests on 56 compounds of Tl, Pb or Bi, HSE06 without spin–orbit coupling missed the measured gap by 0.5 eV on average, and was usually too wide."}, "notes": ["The change that spin–orbit coupling makes to the gap is from HSE06 made self-consistent with it.", "The gap with the coupling is the one to compare with measurement.", "In our tests on 16 gaps under 4 eV, HSE06 with the coupling was 0.2 eV narrower than measured on average, and it can be 1 eV narrower in an ionic crystal.", "The remaining notes are on the crystal's structure and ground state.", "The ground state's two gaps alone don't show whether spin–orbit coupling has inverted the bands."], "caution": "Some of these results are doubtful; see the notes after them.", "values": {"band_gap_eV": 1.05, "gap_type": "direct", "valence_top_at": "Γ", "conduction_bottom_at": "Γ", "least_direct_gap_eV": 1.05, "band_gap_with_spin_orbit_eV": 0.48, "gap_type_with_spin_orbit": "indirect, but nearly direct", "least_direct_gap_with_spin_orbit_eV": 0.49}, "structure": {"cell": {"a": 8.148, "b": 4.894, "c": 8.594}, "sites": [["Li", "4c", 0.1589, 0.25, 0.0753], ["Sr", "4c", 0.0038, 0.25, 0.7077], ["Bi", "4c", 0.276, 0.25, 0.4062]], "relaxed_in": "r²SCAN+rVV10", "starting_structure": "a calculated one from the Materials Project"}, "ground_state": {"method": "r²SCAN+rVV10", "program": "dft", "energy_above_hull_meV_per_atom": 0, "band_gap_eV": 0.92, "band_gap_with_spin_orbit_eV": 0.42, "magnetic_order": "none"}, "notes_on_the_results": {"notes": ["In so narrow a gap the coupling may have inverted the bands, which this calculation doesn't check.", "The remaining notes are on the crystal's structure and ground state.", "Only estimates put some other structures of this formula higher, so one may still be lower. They rest partly on a stored DFT result in the DFT code's r²SCAN, shifted by a fit to the scale of the DFT code's r²SCAN+rVV10, and partly on a structure that a learned potential relaxed, and DFT didn't."]}, "run_times": {"this_property": ["HSE06 single point with band energies, 3 runs (12 atoms): from 16 s (18 k-points, bands at 1 k-point) to 25 s (54 k-points, bands at 2 k-points) on 16 vCPUs (AMD EPYC), summing to 62 s.", "HSE06+SOC single point with band energies (12 atoms, 45 k-points, bands at 1 k-point): 1.7 min on 32 vCPUs (AMD EPYC).", "Together these used 71 vCPU-minutes."]}}